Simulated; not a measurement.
{"formula": "HfOSe", "space_group": "P2_13", "property": "refractive index and optical absorption", "method": {"name": "r²SCAN by independent particles, moved to HSE06's gap, without excitons, local fields, phonons or spin–orbit coupling", "program": "dft", "known_error": "In our tests on 54 crystals with direct gaps over 1.2 eV, it missed the refractive index measured below the gap by 3% on average, while Abbe numbers were about a quarter too high, and absorption near the edge was often only half the measured."}, "notes": ["The onsets share the error of HSE06's gap. In our tests on 150 semiconductors to which it gave 1 to 4 eV, HSE06 missed the measured gap by 0.3 eV on average, and was up to about 1 eV too narrow in ionic ones.", "Coordinates of k are in the reciprocal axes of the conventional cell.", "The remaining notes are on the crystal's structure and ground state.", "The gap in r²SCAN is typically 20 to 30% too narrow, by our tests.", "With spin–orbit coupling a gap in r²SCAN is usually too narrow, so it needn't be nearer the real one than the gap without."], "caution": "Some of these results are doubtful; see the notes after them.", "structure": {"cell": {"a": 5.806}, "sites": [["Hf", "4a", 0.3269, 0.3269, 0.3269], ["O", "4a", 0.9002, 0.9002, 0.9002], ["Se", "4a", 0.5902, 0.5902, 0.5902]], "relaxed_in": "r²SCAN", "starting_structure": "a calculated one from the Alexandria database"}, "values": {"refractive_index_at_long_wavelengths": 2.66, "electronic_permittivity": 7.1, "refractive_index_at_589_nm": 2.8, "abbe_number": 17, "onset_of_direct_absorption_at_1_per_μm_eV": 4.16, "onset_above_band_gap_eV": 0.75, "onset_of_direct_absorption_at_10_per_μm_eV": 4.21, "direct_absorption_at_589_nm_per_μm": 0, "efficiency_of_an_ideal_solar_cell_0.5_μm_thick_by_direct_absorption_percent": 0.0}, "ground_state": {"method": "r²SCAN", "program": "dft", "energy_above_hull_meV_per_atom": 65, "magnetic_order": "none"}, "notes_on_the_results": {"notes": ["Every transition is moved up by 0.66 eV, which makes the least direct gap 4.16 eV, as in HSE06. The band gap in HSE06 is 3.40 eV, and without phonons nothing is absorbed between the two.", "The transition across r²SCAN's least direct gap, at a point near k = (0.15, 0.07, 0.01), is weak: its Kane energy 2|p|²/m is 0.31 eV, as a mean over polarisations. The first transition at that point whose mean Kane energy is 1 eV or more lies 1.54 eV higher. But absorption is strong just above that gap, so the transition across the least direct gap doesn't describe the edge.", "Up to 11 eV, the mean ε₂, smoothed, has peaks of 9.6 at 4.7 eV and 14 at 5.5 eV.", "Spin–orbit coupling, which is left out, narrows the least direct gap by 0.24 eV, and may move the onsets by as much."]}, "run_times": {"this_property": ["HSE06 single point with band energies (12 atoms, 54 k-points, bands at 4 k-points): 38 s on 16 vCPUs (AMD EPYC).", "r²SCAN single point with independent-particle optics, 2 runs (12 atoms, 5×5×5 k-mesh): 23 s (1 k-point for the optics, 43 empty bands) and 6.2 min (61 empty bands) on 4 vCPUs (AMD EPYC).", "Together these used 37 vCPU-minutes."]}}